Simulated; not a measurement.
{"formula": "AgBiP2Se6", "space_group": "R-3", "property": "refractive index and optical absorption", "method": {"name": "r²SCAN with spin–orbit coupling, by independent particles, with the shift that would give HSE06's gap without the coupling, and without excitons, local fields or phonons", "program": "dft", "known_error": "In our tests it missed 15 measured gaps of compounds of Tl, Pb or Bi by 0.4 eV on average, mostly too low, and eight refractive indices were 4% too high."}, "notes": ["Each transition is smeared by 0.1 eV, which limits how well an onset is placed.", "Local fields would lower the index and the absorption most for light polarised perpendicular to its layers. In our tests on four layered semiconductors, that index less the one within the layers was 0.2 to 0.6 too high, so a large birefringence may be half the real one, and a small one many times too small or of the wrong sign.", "The remaining notes are on the crystal's structure and ground state.", "r²SCAN+rVV10 puts Cu's and Ag's filled d levels too high, so such a compound's gap is typically 0.6 to 1.1 eV too narrow, and can close.", "With spin–orbit coupling a gap in r²SCAN+rVV10 is usually too narrow, so it needn't be nearer the real one than the gap without."], "caution": "The crystal's structure or ground state is in some doubt; see the notes after the results.", "values": {"refractive_index_at_long_wavelengths": 3.17, "electronic_permittivity": 10.1, "refractive_index_at_589_nm": 4.07, "refractive_index_at_589_nm_by_polarisation": {"across c": 4.37, "along c": 3.39}, "birefringence_at_long_wavelengths": 0.454, "birefringence_at_589_nm": 0.987, "abbe_number": null, "onset_of_direct_absorption_at_1_per_μm_eV": 1.7, "onset_above_band_gap_eV": 0.04, "onset_of_direct_absorption_at_10_per_μm_eV": 1.93, "direct_absorption_at_589_nm_per_μm": 20, "efficiency_of_an_ideal_solar_cell_0.5_μm_thick_by_direct_absorption_percent": 28.3}, "structure": {"cell": {"a": 6.665, "c": 40.044}, "sites": [["Ag", "6c", 0, 0, 0.0932], ["Bi", "6c", 0, 0, 0.4125], ["P", "6c", 0, 0, 0.2223], ["P", "6c", 0, 0, 0.2789], ["Se", "18f", 0.0009, 0.3746, 0.6274], ["Se", "18f", 0.0113, 0.6475, 0.8716]], "relaxed_in": "r²SCAN+rVV10", "starting_structure": "a measured one from the Crystallography Open Database"}, "measured": ["The measured band gap is 1.6 eV, an indirect gap, at 20 K, by optical transmission, on a thin flake, taken here to be of the form with space group R-3 (Ummah et al., Advanced Science, 2025).", "A measured gap includes the effects of vibrations and of spin–orbit coupling, which usually narrow it, and an optical one is lower again by the exciton's binding. Where the gap is indirect, a value that isn't said to be direct or indirect may be the lowest direct gap."], "ground_state": {"method": "r²SCAN+rVV10", "program": "dft", "energy_above_hull_meV_per_atom": 0, "magnetic_order": "none"}, "notes_on_the_results": {"notes": ["Every transition is moved up by 0.36 eV, which without the coupling would make the least direct gap 2.06 eV, as in HSE06. The coupling narrows r²SCAN's least direct gap by 0.39 eV, to 1.30 eV, which the shift makes 1.67 eV. The band gap is taken as 1.67 eV too, since the change in r²SCAN's would leave the one in HSE06 at 1.68 eV, above that direct gap.", "The polarisations' onsets lie close together: their spread, from where one reaches 1 per μm to where all do, is 0.01 eV.", "Up to 9 eV, the mean ε₂, smoothed, has peaks of 9.1 at 2.4 eV and 11 at 3.4 eV.", "Light of 589 nm lies above the direct gap, so the index there is the real part of a complex one, which we haven't tested and which can change fast with the wavelength. The mean index doesn't rise from 656 nm to 486, where it is 4.11 and 3.37, so it has no Abbe number.", "Sunlight (AM1.5G) offers 23.5 mA/cm² above the band gap of 1.67 eV, of which a film 500 nm thick on a mirror, with no reflection at its front, absorbs 22.5. With only the radiative loss of a perfect absorber with that gap, a film's efficiency would be 28.3%.", "Without the coupling, by the same functional and shift, absorption would reach 1 per μm at 2.17 eV, which is 0.12 eV above its band gap of 2.05 eV; at 589 nm the absorption would be 0.39 per μm and the index 3.69; a film's efficiency would be 18.5%.", "The remaining notes are on the crystal's structure and ground state.", "The ground state's band edges weren't searched for again with spin–orbit coupling, so its gap with that may be too wide."]}, "run_times": {"this_property": ["r²SCAN single point (20 atoms, 25 k-points): 11 s on 4 vCPUs (AMD EPYC).", "r²SCAN single point (20 atoms, 98 k-points): 10 s on 16 vCPUs (AMD EPYC).", "r²SCAN single point with band energies, 3 runs (20 atoms, 25 k-points): from 8 s (bands at 19 k-points) to 10 s (bands at 41 k-points) on 16 vCPUs (AMD EPYC), summing to 27 s.", "HSE06 single point with band energies (20 atoms, 25 k-points, bands at 3 k-points): 41 s on 16 vCPUs (AMD EPYC).", "r²SCAN+SOC single point with band energies (20 atoms, 25 k-points, with a search for the band edges over many further k-points): 30 s on 16 vCPUs (AMD EPYC).", "r²SCAN+SOC single point with independent-particle optics (20 atoms, 50 k-points, 400-point k-mesh for the optics, 186 empty bands): 63 min on 16 vCPUs (AMD EPYC).", "r²SCAN single point with independent-particle optics (20 atoms, 50 k-points, 400-point k-mesh for the optics, 93 empty bands): 1.9 min on 16 vCPUs (AMD EPYC).", "r²SCAN single point with independent-particle optics (20 atoms, 49 k-points, 93 empty bands): 10 min on 4 vCPUs (AMD EPYC).", "Together these used 18 vCPU-hours."]}}